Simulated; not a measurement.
{"material": "amorphous Si₄₄Al₂₅B₂₃Zn₈ oxide", "family": "silicate glasses and oxynitrides", "design": {"base": "Si", "second": "Al", "second_percent": 25, "third": "B", "third_percent": 23, "fourth": "Zn", "fourth_percent": 8, "nitrogen": 0}, "nominal_atomic_percent": {"Al": 9.33, "B": 8.58, "O": 62.69, "Si": 16.42, "Zn": 2.99}, "method": "One cell of this glass, which learned potentials quenched from the melt and DFT then relaxed. One cell's values scatter about the glass's. Springs kept the hot anions from pairing. So fast a quench leaves more disorder than a real glass has, and the composition may really crystallise or unmix. VASP then calculated the cells in r²SCAN+rVV10 at one k-point, without spin. A cell counts as relaxed if no force is over 0.15 eV/Å. A learned potential proposes how the ions follow a strain or a field, and directions in which it slides are pinned. That can leave one cell's modulus a fifth too high. The moduli are Voigt's averages, an upper bound. Neighbours are counted within 1.32 times the cation's usual distance to its three nearest anions, and their means are over the cations. The mean bond length averages each kind of bond's median. The formation energy is from the elements' crystals and molecules, whose runs had their own cutoff and k-meshes, with no correction. The electrons' responses are plain r²SCAN's. The spectrum is of independent electrons on a finer mesh, with the empty bands raised by HSE06's shift. Tauc's line is fitted where α is 30,000 to 200,000 per cm, and no gap is given where it ends well below the cells' lowest transitions. The index is at 633 nm, from ε∞ in a finite field, with that spectrum's dispersion.", "check_against_measurements": {"summary": "Against measurements on dense films and bulk glasses of oxides and oxynitrides, this method's mean error, and its root-mean-square error in a change, were: density 1% low and 5% (45 cases); Young's modulus 18% low and 21% (29 cases); index 1% high and 3% (34 cases); dielectric constant κ 3% low and 37% (76 cases); Tauc gap 13% low and 23% (31 cases, and 1 with no value). Over amorphous materials of all sorts, they were 1% high and 2% for 50 bond lengths, and 1% high and 13% for 53 coordination numbers. No formation energy or thermal conductivity was compared.", "properties": {"density": {"bar": "met", "least_change_taken_as_resolved": "12%"}, "Young's modulus": {"bar": "missed, with an error in a change of 21% (23% among films), against a bar of 11% and 64% for predicting no change", "least_change_taken_as_resolved": "26%"}, "refractive index": {"bar": "missed, with an error in a change of 4.1% among films, against a bar of 3.5% and 19% for predicting no change", "least_change_taken_as_resolved": "7%"}, "dielectric constant κ": {"bar": "missed, with an error in a change of 37% (45% among films), against a bar of 15% and 90% for predicting no change", "least_change_taken_as_resolved": "57%"}, "Tauc gap": {"bar": "missed, with an error in a change of 23%, against a bar of 9% and 39% for predicting no change", "least_change_taken_as_resolved": "26%"}, "mean bond length": {"bar": "missed, with an error in a change of 2.7% among films, against a bar of 2% and 22% for predicting no change", "least_change_taken_as_resolved": "4%"}, "mean coordination number": {"bar": "missed, with an error in a change of 13% (15% among films), against a bar of 10% and 69% for predicting no change", "least_change_taken_as_resolved": "17%"}}}, "atoms_in_the_cell": {"Al": 9, "B": 9, "O": 64, "Si": 17, "Zn": 3}, "density_g_per_cm3": 2.579, "youngs_modulus_gpa": 80.554, "mean_coordination": 3.816, "mean_bond_length_angstrom": 1.642, "formation_energy_ev_per_atom": -2.813, "bulk_modulus_gpa": 48.806, "shear_modulus_gpa": 32.881, "failures": [], "structure_from_the_learned_potential": {"cubic_cell_side_angstrom": 11.047, "positions_angstrom": {"Al": [[5.216, 10.463, 6.017], [10.412, 6.572, 3.246], [10.372, 8.362, 0.67], [6.425, 7.508, 7.76], [6.023, 2.04, 1.278], [6.486, 3.443, 3.639], [1.127, 5.196, 8.952], [2.735, 10.064, 3.921], [9.542, 3.956, 8.013]], "B": [[9.198, 0.194, 5.37], [2.906, 10.367, 9.644], [10.637, 1.048, 10.046], [7.414, 3.036, 6.314], [0.235, 8.922, 7.261], [5.392, 5.81, 9.575], [2.424, 5.443, 6.556], [6.656, 1.228, 7.927], [5.959, 7.666, 5.538]], "O": [[0.794, 5.581, 3.187], [10.891, 8.175, 3.511], [8.387, 9.948, 9.241], [10.554, 8.743, 8.364], [1.464, 9.459, 7.241], [2.963, 0.081, 2.526], [10.724, 3.499, 4.355], [6.846, 1.017, 9.26], [4.855, 0.909, 0.812], [5.903, 7.717, 4.21], [2.308, 4.796, 7.715], [3.145, 11.042, 8.459], [5.326, 7.015, 8.97], [6.853, 1.756, 2.865], [4.613, 5.458, 10.637], [8.084, 0.885, 4.958], [7.376, 10.957, 0.459], [5.801, 8.756, 6.417], [5.146, 6.693, 1.879], [1.411, 1.002, 6.738], [6.829, 3.19, 0.292], [7.446, 8.312, 1.006], [10.758, 8.438, 6.058], [7.696, 5.675, 0.157], [3.185, 4.945, 1.639], [9.311, 1.148, 10.308], [0.471, 1.553, 10.95], [5.738, 5.071, 3.855], [2.7, 0.003, 10.817], [8.196, 3.853, 3.602], [3.061, 7.376, 0.587], [1.503, 6.75, 9.577], [5.879, 0.455, 7.192], [0.924, 8.679, 0.302], [10.573, 5.376, 8.031], [6.311, 4.851, 9.179], [9.848, 0.51, 6.523], [9.591, 9.768, 1.309], [2.314, 3.393, 3.497], [9.387, 7.75, 10.387], [8.095, 7.689, 8.039], [9.751, 6.868, 1.599], [9.554, 10.187, 4.604], [3.214, 8.438, 3.813], [8.658, 3.878, 9.468], [4.91, 3.075, 2.459], [7.603, 6.416, 2.667], [2.865, 9.021, 9.604], [3.443, 10.557, 5.823], [3.537, 5.486, 5.74], [10.673, 2.732, 7.677], [1.115, 10.262, 4.528], [5.648, 11.016, 4.457], [0.036, 0.471, 8.884], [7.493, 10.209, 2.89], [8.63, 3.845, 6.215], [1.434, 6.24, 5.976], [0.378, 3.421, 1.756], [6.353, 3.21, 5.47], [1.19, 4.016, 10.283], [6.266, 6.531, 6.27], [7.403, 2.307, 7.431], [2.672, 2.39, 1.073], [9.622, 5.848, 4.732]], "Si": [[9.287, 4.236, 4.666], [8.006, 0.24, 10.044], [3.314, 0.661, 1.088], [7.39, 4.317, 10.324], [1.09, 2.94, 0.384], [9.081, 8.492, 9.013], [3.358, 3.48, 2.248], [7.019, 0.396, 3.787], [6.076, 6.482, 3.153], [8.004, 9.792, 1.432], [3.994, 6.153, 0.902], [0.789, 3.974, 3.234], [2.043, 7.925, 10.499], [11.008, 1.217, 7.43], [2.368, 10.785, 7.052], [10.91, 9.306, 4.61], [8.13, 6.83, 1.167]], "Zn": [[10.639, 6.409, 6.421], [5.267, 4.886, 5.798], [2.503, 6.996, 4.583]]}}, "structure_relaxed_by_dft": {"cubic_cell_side_angstrom": 10.947, "positions_angstrom": {"Al": [[5.117, 10.239, 5.916], [9.749, 6.536, 3.206], [10.454, 8.329, 0.57], [6.262, 7.308, 7.634], [6.394, 1.6, 1.046], [6.321, 3.302, 3.572], [1.161, 5.223, 8.874], [2.841, 9.825, 3.774], [9.524, 3.962, 7.923]], "B": [[9.117, 0.386, 5.475], [2.935, 10.422, 9.529], [10.571, 1.094, 9.976], [7.187, 2.96, 6.348], [0.147, 8.839, 7.227], [5.293, 5.578, 9.484], [2.379, 5.473, 6.449], [6.401, 1.134, 7.905], [6.054, 7.525, 5.387]], "O": [[0.388, 5.694, 3.302], [9.875, 8.202, 3.597], [8.147, 9.735, 9.226], [10.388, 8.671, 8.365], [1.41, 9.296, 7.208], [2.934, 0.052, 2.466], [10.526, 3.481, 4.452], [6.618, 0.893, 9.255], [4.814, 1.067, 0.834], [6.283, 7.648, 4.079], [2.281, 4.8, 7.596], [3.045, 0.088, 8.285], [5.18, 6.765, 8.835], [6.771, 1.626, 2.8], [4.554, 5.258, 10.587], [7.893, 0.853, 5.053], [7.364, 0.044, 0.543], [5.753, 8.576, 6.299], [5.42, 6.625, 1.728], [1.244, 0.846, 6.476], [6.926, 3.075, 0.344], [7.472, 8.291, 1.001], [10.459, 8.461, 6.047], [7.657, 5.619, 0.041], [3.279, 5.002, 1.845], [9.204, 1.103, 10.04], [0.337, 1.65, 0.035], [5.896, 5.059, 3.716], [2.696, 0.228, 10.651], [8.065, 3.652, 3.604], [3.223, 7.344, 0.589], [1.64, 6.777, 9.459], [5.711, 0.298, 7.153], [1.089, 8.707, 0.232], [10.483, 5.428, 7.979], [6.235, 4.636, 9.096], [9.531, 0.645, 6.752], [9.621, 9.773, 1.065], [2.091, 3.557, 3.613], [9.233, 7.606, 10.312], [7.936, 7.5, 7.96], [9.895, 6.851, 1.405], [9.859, 10.616, 4.62], [3.584, 8.278, 3.756], [8.652, 3.771, 9.363], [4.648, 2.963, 2.968], [7.925, 6.333, 2.491], [3.072, 9.069, 9.559], [3.347, 10.366, 5.685], [3.448, 5.458, 5.571], [10.735, 2.81, 7.582], [1.197, 9.513, 4.207], [5.592, 10.74, 4.351], [0.216, 0.573, 8.856], [7.69, 10.126, 2.942], [8.45, 3.693, 6.274], [1.42, 6.371, 5.939], [0.265, 3.563, 1.789], [6.194, 3.131, 5.429], [1.187, 4.06, 10.228], [6.22, 6.365, 6.129], [7.064, 2.266, 7.477], [2.575, 2.468, 1.221], [9.234, 5.757, 4.844]], "Si": [[9.052, 4.13, 4.723], [7.902, 0.203, 9.905], [3.282, 0.793, 1.096], [7.378, 4.196, 10.214], [1.033, 3.027, 0.472], [8.899, 8.334, 8.904], [3.259, 3.523, 2.488], [6.97, 0.334, 3.792], [6.361, 6.414, 3.004], [8.079, 9.727, 1.452], [4.11, 6.084, 0.955], [0.586, 4.102, 3.301], [2.24, 7.924, 10.386], [10.915, 1.259, 7.39], [2.283, 10.629, 6.913], [10.64, 9.209, 4.534], [8.316, 6.852, 0.818]], "Zn": [[10.491, 6.351, 6.265], [5.144, 4.794, 5.577], [2.537, 7.021, 4.514]]}}, "run_times": ["melt and quench on the learned potential PET-MAD-S 1.6 (with VASP's single points, to correct its pressure), 6 runs (99 to 102 atoms): 5,423 to 7,865 s each on 4 vCPUs (AMD EPYC).", "r²SCAN+rVV10 relaxation in VASP, 6 runs (99 to 102 atoms): 409 to 2,547 s each on 16 vCPUs (AMD EPYC, Intel Xeon).", "r²SCAN response to a field in VASP, 4 runs (99 to 102 atoms): 625 to 1,656 s each on 16 vCPUs (AMD EPYC, Intel Xeon).", "r²SCAN response to a field in VASP (again, by damped steps, as the Born charges had missed their sum rule), 2 runs (99 to 102 atoms): 1,829 to 2,831 s each on 16 vCPUs (AMD EPYC).", "r²SCAN+rVV10 force constants in VASP, 4 runs (99 to 102 atoms): 774 to 1,216 s each on 16 vCPUs (AMD EPYC, Intel Xeon).", "r²SCAN+rVV10 elastic constants in VASP, 6 runs (99 to 102 atoms): 857 to 2,034 s each on 16 vCPUs (AMD EPYC, Intel Xeon).", "HSE06 levels in VASP, 4 runs (99 to 102 atoms): 92 to 166 s each on 16 vCPUs (AMD EPYC, Intel Xeon).", "r²SCAN optical spectrum in VASP, 4 runs (99 to 102 atoms): 375 to 897 s each on 16 vCPUs (AMD EPYC)."]}